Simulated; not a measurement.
{"formula": "NaBaY(BO3)2", "space_group": "R-3", "property": "Bader charges", "method": {"name": "r²SCAN, with Bader's analysis of the density", "program": "our DFT code", "known_error": "In our tests on over 100 crystals, our DFT code's and VASP's mean charges of an element differed by 0.01 e in the median, and by about 0.3 e at most, in perchlorates, where our DFT code's match a calculation with all the electrons."}, "notes": ["A Bader charge is not an oxidation state: in a salt it's usually smaller, and in an alloy it also counts how the atoms share the space.", "Our own script averages the atoms' charges, and gives any maximum of the density on a bond between two like atoms of a non-metal or metalloid to those atoms.", "The remaining notes are on the crystal's structure and ground state.", "The gap in r²SCAN is typically 20 to 30% too narrow, by our tests."], "values": {"mean_charges_e": {"Na": 0.89, "Ba": 1.62, "Y": 2.28, "B": 2.4, "O": -1.6}, "mean_basin_volumes_Å3": {"Na": 9.7, "Ba": 24.0, "Y": 12.3, "B": 1.6, "O": 16.5}}, "structure": {"cell": {"a": 5.345, "c": 35.929}, "sites": [["Na", "6c", 0, 0, 0.1172], ["Ba", "6c", 0, 0, 0.3984], ["Y", "3a", 0, 0, 0], ["Y", "3b", 0, 0, 0.5], ["B", "6c", 0, 0, 0.2062], ["B", "6c", 0, 0, 0.294], ["O", "18f", 0.0421, 0.4609, 0.8727], ["O", "18f", 0.0369, 0.5166, 0.3729]], "relaxed_in": "r²SCAN", "starting_structure": "a calculated one from the Materials Project"}, "ground_state": {"method": "r²SCAN", "program": "our DFT code", "energy_above_hull_meV_per_atom": 12, "magnetic_order": "none"}, "run_times": {"this_property": ["Our DFT code, r²SCAN single point with Bader charges (22 atoms, 196 k-points): 23 s on 16 vCPUs (Intel Xeon)."]}}